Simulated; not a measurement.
{"material": "amorphous Ta₀.₇Al₀.₃O₂.₂ on Si", "family": "amorphous insulators on silicon, germanium and other cubic channels", "design": {"channel": "Si", "host": "Ta", "guest": "Al", "share": 0.3, "nitrogen": 0}, "what": "one periodic stack of amorphous Ta₀.₇Al₀.₃O₂.₂ and Si(001), with two interfaces", "formula": "Al11Ta25O95Si88", "method": "A stack is periodic, with two abrupt interfaces on Si(001), and has no native oxide, interlayer, hydrogen or fixed charge. The insulator has just enough extra anions to take the electrons of the faces' cut bonds. The insulator was melted and quenched between the faces by the learned potential PET-MAD, with every mass set to 25 u, under restraints that keep the channel whole, its back bonds free of anions, the anions apart and the film unpolarised. Then r²SCAN relaxed it for up to about eight steps at one k-point, with the channel's inner planes held, and lined up the two sides by the potentials at their atoms. The insulator's edges are medians over 6 cells of the glass alone, which PET-MAD quenched and r²SCAN relaxed. They are from PBE0 with 1/ε∞ of exact exchange, in one snapshot of PET-MAD's zero-point and 300 K vibrations. The channel's edges are HSE06's at r²SCAN's lattice, with the valence edge raised as spin–orbit coupling raises r²SCAN's. The code is our DFT code, but for the channel's lattice and spin–orbit shift and the glass's ε∞, which are VASP's.", "check_against_measurements": {"summary": "This method failed its check, against internal photoemission from one group on 12 channels and photoemission from seven groups on silicon. Between channels, a change in the insulator's conduction edge over the channel's valence edge was 0.68 eV off (root mean square), where 0.5 was allowed and predicting no change gives 0.70. A change of insulator was 0.69 eV off for electrons, against 0.64, and 0.87 for holes, against 0.92. Without silica, both were about twice as far off as predicting no change. Against internal photoemission, the conduction edges of insulators other than silica lay 0.5 eV too low on silicon, on average, and 0.5 eV too high on germanium. Barriers for holes were 0.7 eV too high on average, and Al₂O₃'s and HfO₂'s on silicon 0.9 to 2.3 eV too high. Nine of the alloy channels weren't compared, SiGe among them. The channel's gap, which the barrier for electrons subtracts, is unchecked, as are the density, the permittivity and the bonds.", "properties": {}}, "caveats": ["The potential feels no long-range field, and it sets where the ions near the interface end up, and so the interface's dipole. Melting eight pairs again in r²SCAN moved their mean barriers by up to 0.7 eV, and the standard errors leave that out.", "A stack has a gap if r²SCAN gives it over 0.3 eV at its one k-point. The others are averaged in, and the mean is unsound if they are the majority.", "By our own rule, a cell is partly crystallised if its cations' strongest Bragg peak is over half a perfect crystal's. Glassy ones have 0.15 to 0.4 of it, and some lie between.", "The hybrid's gaps of these glasses can miss those of real films by about 2 eV either way. Silica's is 9.9 eV against a measured 8.9 (Afanas'ev and Stesmans, 2000)."], "against_photoemission": "This very pair wasn't compared. In the check's Ta₂O₅ on Si, the barrier for holes is 0.53 eV above one group's measured value. This design may miss by another amount.", "this_stack": {"electron_barrier_ev": 0.675, "hole_barrier_ev": 4.295, "r2scan_gap_at_one_k_point_ev": 0.874}, "mean_of_all_stacks": {"electron_barrier_ev": 0.531, "hole_barrier_ev": 4.439, "percent_with_a_gap": 70.0}, "partly_crystallised": false, "strongest_bragg_peak_of_the_cations": 0.281, "mean_atom_of_the_channel_faces": {"bonds_to_insulator_anions": 2.0, "bonds_to_insulator_cations": 0.0, "bonds_along_the_face": 0.0, "share_with_under_four_bonds": 0.0}, "largest_force_left_ev_angstrom": 0.157, "quench_ps": 13.8, "structure_from_learned_potential": {"lattice_angstrom": [[10.88, 0.0, 0.0], [0.0, 10.88, 0.0], [0.0, 0.0, 31.975]], "sites_fractional": [["Si", 0.0162, 0.0249, 0.4243], ["Si", 0.2312, 0.2219, 0.4206], ["Si", 0.0529, 0.5143, 0.4317], ["Si", 0.2463, 0.7367, 0.4287], ["Si", 0.5234, 0.0179, 0.4234], ["Si", 0.7316, 0.2262, 0.4258], ["Si", 0.5344, 0.5173, 0.4286], ["Si", 0.7362, 0.7279, 0.4249], ["Si", 0.1348, 0.3767, 0.3821], ["Si", 0.3778, 0.1184, 0.3807], ["Si", 0.1297, 0.8753, 0.386], ["Si", 0.3843, 0.6236, 0.3862], ["Si", 0.6317, 0.3756, 0.3842], ["Si", 0.8758, 0.1276, 0.3817], ["Si", 0.6307, 0.8722, 0.3826], ["Si", 0.8882, 0.6156, 0.3889], ["Si", 0.001, 0.2553, 0.3405], ["Si", 0.2493, 0.9961, 0.34], ["Si", 0.0016, 0.7494, 0.3432], ["Si", 0.2577, 0.5042, 0.3409], ["Si", 0.5015, 0.2532, 0.341], ["Si", 0.752, 0.0002, 0.34], ["Si", 0.5006, 0.7504, 0.3411], ["Si", 0.7576, 0.5008, 0.3423], ["Si", 0.125, 0.125, 0.2977], ["Si", 0.375, 0.375, 0.2977], ["Si", 0.125, 0.625, 0.2977], ["Si", 0.375, 0.875, 0.2977], ["Si", 0.625, 0.125, 0.2977], ["Si", 0.875, 0.375, 0.2977], ["Si", 0.625, 0.625, 0.2977], ["Si", 0.875, 0.875, 0.2977], ["Si", 0.0, 0.0, 0.2552], ["Si", 0.25, 0.25, 0.2552], ["Si", 0.0, 0.5, 0.2552], ["Si", 0.25, 0.75, 0.2552], ["Si", 0.5, 0.0, 0.2552], ["Si", 0.75, 0.25, 0.2552], ["Si", 0.5, 0.5, 0.2552], ["Si", 0.75, 0.75, 0.2552], ["Si", 0.125, 0.375, 0.2127], ["Si", 0.375, 0.125, 0.2127], ["Si", 0.125, 0.875, 0.2127], ["Si", 0.375, 0.625, 0.2127], ["Si", 0.625, 0.375, 0.2127], ["Si", 0.875, 0.125, 0.2127], ["Si", 0.625, 0.875, 0.2127], ["Si", 0.875, 0.625, 0.2127], ["Si", 0.0, 0.25, 0.1701], ["Si", 0.25, 0.0, 0.1701], ["Si", 0.0, 0.75, 0.1701], ["Si", 0.25, 0.5, 0.1701], ["Si", 0.5, 0.25, 0.1701], ["Si", 0.75, 0.0, 0.1701], ["Si", 0.5, 0.75, 0.1701], ["Si", 0.75, 0.5, 0.1701], ["Si", 0.125, 0.125, 0.1276], ["Si", 0.375, 0.375, 0.1276], ["Si", 0.125, 0.625, 0.1276], ["Si", 0.375, 0.875, 0.1276], ["Si", 0.625, 0.125, 0.1276], ["Si", 0.875, 0.375, 0.1276], ["Si", 0.625, 0.625, 0.1276], ["Si", 0.875, 0.875, 0.1276], ["Si", 0.9926, 0.0087, 0.0863], ["Si", 0.2429, 0.2557, 0.0863], ["Si", 0.9964, 0.5044, 0.0841], ["Si", 0.2464, 0.7547, 0.0841], ["Si", 0.4962, 0.0041, 0.0838], ["Si", 0.7472, 0.2545, 0.0834], ["Si", 0.4982, 0.5042, 0.0852], ["Si", 0.7433, 0.7587, 0.0863], ["Si", 0.1233, 0.3809, 0.0418], ["Si", 0.3637, 0.1311, 0.044], ["Si", 0.1189, 0.8891, 0.0448], ["Si", 0.3764, 0.6327, 0.0424], ["Si", 0.6243, 0.3842, 0.0411], ["Si", 0.8738, 0.1317, 0.0407], ["Si", 0.6283, 0.8868, 0.0411], ["Si", 0.868, 0.6361, 0.0446], ["Si", 0.0163, 0.2402, 0.9984], ["Si", 0.2185, 0.0298, 0.9998], ["Si", 0.9699, 0.7875, 0.0057], ["Si", 0.2711, 0.4868, 0.001], ["Si", 0.4699, 0.2764, 0.0044], ["Si", 0.7694, 0.9938, 0.9952], ["Si", 0.5215, 0.7418, 0.0011], ["Si", 0.7288, 0.537, 0.9998], ["O", 0.7409, 0.557, 0.7842], ["O", 0.2962, 0.2626, 0.4642], ["O", 0.5069, 0.8268, 0.5402], ["O", 0.5015, 0.4531, 0.4724], ["O", 0.1417, 0.0329, 0.6555], ["O", 0.7248, 0.0364, 0.513], ["Al", 0.8076, 0.5773, 0.647], ["O", 0.991, 0.4119, 0.5627], ["O", 0.8949, 0.7761, 0.763], ["O", 0.3397, 0.6808, 0.8279], ["Ta", 0.967, 0.1846, 0.8322], ["O", 0.9625, 0.527, 0.6521], ["O", 0.9893, 0.8843, 0.5409], ["O", 0.3112, 0.485, 0.5288], ["O", 0.0848, 0.1874, 0.7888], ["O", 0.5186, 0.202, 0.9654], ["O", 0.3064, 0.7859, 0.472], ["O", 0.3713, 0.8883, 0.7798], ["O", 0.2148, 0.5874, 0.6786], ["Al", 0.4823, 0.0988, 0.5976], ["O", 0.9044, 0.1794, 0.5517], ["O", 0.5325, 0.0781, 0.7277], ["O", 0.1152, 0.1342, 0.4335], ["O", 0.7548, 0.6156, 0.5976], ["Ta", 0.441, 0.0256, 0.8512], ["O", 0.5294, 0.0024, 0.64], ["O", 0.3488, 0.136, 0.8117], ["Al", 0.6291, 0.1685, 0.9293], ["O", 0.4979, 0.834, 0.7065], ["Ta", 0.2543, 0.7618, 0.7765], ["O", 0.2527, 0.8333, 0.5545], ["Al", 0.4707, 0.8512, 0.6527], ["O", 0.7005, 0.4587, 0.6587], ["O", 0.5616, 0.9875, 0.8122], ["Ta", 0.222, 0.19, 0.6602], ["O", 0.6985, 0.3086, 0.9133], ["O", 0.6831, 0.8362, 0.7602], ["O", 0.0981, 0.6381, 0.7956], ["O", 0.1255, 0.8613, 0.8096], ["O", 0.2662, 0.9567, 0.9596], ["Ta", 0.4753, 0.4435, 0.5329], ["O", 0.3634, 0.3549, 0.7555], ["O", 0.8719, 0.8848, 0.985], ["O", 0.355, 0.1683, 0.6267], ["O", 0.2456, 0.1645, 0.7198], ["O", 0.4019, 0.0513, 0.5534], ["Ta", 0.1285, 0.4589, 0.5333], ["O", 0.2474, 0.0316, 0.4992], ["Ta", 0.5279, 0.9285, 0.7539], ["Ta", 0.3051, 0.1835, 0.5174], ["Al", 0.6316, 0.4227, 0.8798], ["O", 0.9452, 0.9832, 0.4666], ["O", 0.0864, 0.2817, 0.631], ["Al", 0.9644, 0.2799, 0.5915], ["O", 0.3046, 0.7157, 0.9098], ["O", 0.277, 0.9749, 0.8755], ["Ta", 0.7389, 0.7158, 0.8028], ["O", 0.0799, 0.7724, 0.6223], ["Ta", 0.6322, 0.7149, 0.5723], ["O", 0.7241, 0.0574, 0.9523], ["Ta", 0.3779, 0.9005, 0.5127], ["Ta", 0.1248, 0.478, 0.6449], ["Ta", 0.8239, 0.8438, 0.71], ["Al", 0.6174, 0.3819, 0.6977], ["O", 0.8009, 0.5028, 0.9565], ["O", 0.3724, 0.3821, 0.9886], ["O", 0.0865, 0.7906, 0.8873], ["Al", 0.1286, 0.9273, 0.8618], ["O", 0.1378, 0.4233, 0.7378], ["Ta", 0.1005, 0.7738, 0.5632], ["O", 0.6987, 0.363, 0.5489], ["Ta", 0.6626, 0.3372, 0.6102], ["Ta", 0.3265, 0.4831, 0.7148], ["Ta", 0.4503, 0.6874, 0.8702], ["O", 0.6335, 0.627, 0.4389], ["Ta", 0.7511, 0.205, 0.53], ["O", 0.2602, 0.3659, 0.6713], ["O", 0.0155, 0.5316, 0.9036], ["O", 0.6238, 0.1248, 0.4336], ["O", 0.4596, 0.2662, 0.5271], ["O", 0.7857, 0.4702, 0.867], ["O", 0.1407, 0.6337, 0.4389], ["O", 0.0432, 0.7195, 0.9674], ["O", 0.6032, 0.3643, 0.8291], ["O", 0.059, 0.4467, 0.4778], ["O", 0.9539, 0.3078, 0.9583], ["O", 0.6894, 0.3439, 0.7445], ["Al", 0.9957, 0.7633, 0.806], ["O", 0.4694, 0.8091, 0.9607], ["O", 0.3106, 0.8511, 0.6502], ["O", 0.7861, 0.7915, 0.4683], ["O", 0.4709, 0.8662, 0.8831], ["O", 0.9326, 0.4035, 0.7986], ["O", 0.8288, 0.2969, 0.6184], ["O", 0.1184, 0.1353, 0.9845], ["O", 0.1837, 0.2776, 0.5434], ["O", 0.5683, 0.5927, 0.5376], ["O", 0.5971, 0.7193, 0.835], ["O", 0.6267, 0.1705, 0.5845], ["O", 0.7766, 0.2589, 0.4738], ["O", 0.9762, 0.8815, 0.6903], ["Ta", 0.1497, 0.8632, 0.6682], ["O", 0.4744, 0.9705, 0.468], ["Ta", 0.1257, 0.6556, 0.9223], ["O", 0.6213, 0.6352, 0.9868], ["O", 0.5463, 0.7481, 0.6212], ["O", 0.1787, 0.5231, 0.5941], ["O", 0.528, 0.1186, 0.8875], ["O", 0.6077, 0.2442, 0.6654], ["Ta", 0.0888, 0.4633, 0.79], ["Al", 0.3565, 0.8694, 0.927], ["Al", 0.6138, 0.0844, 0.6793], ["O", 0.7568, 0.8242, 0.5527], ["O", 0.4873, 0.4768, 0.699], ["O", 0.7836, 0.7059, 0.6808], ["O", 0.7378, 0.9854, 0.6919], ["O", 0.0836, 0.6354, 0.5306], ["O", 0.8701, 0.7388, 0.8394], ["O", 0.0074, 0.035, 0.8563], ["Ta", 0.2569, 0.233, 0.7759], ["O", 0.9715, 0.2916, 0.8764], ["O", 0.204, 0.3709, 0.8181], ["O", 0.5106, 0.4145, 0.5932], ["O", 0.2154, 0.5422, 0.958], ["Ta", 0.8849, 0.4118, 0.9138], ["O", 0.3229, 0.6197, 0.7519], ["Ta", 0.8379, 0.9066, 0.5081], ["Ta", 0.7443, 0.376, 0.7976], ["O", 0.1861, 0.8146, 0.7256], ["O", 0.52, 0.5384, 0.8889], ["O", 0.8068, 0.2065, 0.8123]]}, "structure_after_r2scan": {"lattice_angstrom": [[10.88, 0.0, 0.0], [0.0, 10.88, 0.0], [0.0, 0.0, 31.975]], "sites_fractional": [["Si", 0.0148, 0.022, 0.4239], ["Si", 0.2302, 0.2162, 0.4197], ["Si", 0.0517, 0.5098, 0.4306], ["Si", 0.2431, 0.7308, 0.4266], ["Si", 0.5227, 0.0121, 0.4219], ["Si", 0.7284, 0.2215, 0.4248], ["Si", 0.531, 0.5148, 0.4273], ["Si", 0.734, 0.7212, 0.4232], ["Si", 0.135, 0.3731, 0.3819], ["Si", 0.3762, 0.1135, 0.3803], ["Si", 0.1277, 0.8727, 0.386], ["Si", 0.382, 0.6199, 0.3853], ["Si", 0.63, 0.3731, 0.3841], ["Si", 0.8747, 0.1246, 0.3818], ["Si", 0.6311, 0.8683, 0.382], ["Si", 0.8869, 0.6105, 0.3885], ["Si", 0.9997, 0.253, 0.3403], ["Si", 0.2467, 0.9936, 0.3395], ["Si", 1.0, 0.7472, 0.343], ["Si", 0.2556, 0.5019, 0.3401], ["Si", 0.4997, 0.2504, 0.3408], ["Si", 0.7508, 0.9987, 0.3395], ["Si", 0.499, 0.7484, 0.3405], ["Si", 0.7553, 0.4986, 0.3417], ["Si", 0.125, 0.125, 0.2977], ["Si", 0.375, 0.375, 0.2977], ["Si", 0.125, 0.625, 0.2977], ["Si", 0.375, 0.875, 0.2977], ["Si", 0.625, 0.125, 0.2977], ["Si", 0.875, 0.375, 0.2977], ["Si", 0.625, 0.625, 0.2977], ["Si", 0.875, 0.875, 0.2977], ["Si", 0.0, 0.0, 0.2552], ["Si", 0.25, 0.25, 0.2552], ["Si", 0.0, 0.5, 0.2552], ["Si", 0.25, 0.75, 0.2552], ["Si", 0.5, 0.0, 0.2552], ["Si", 0.75, 0.25, 0.2552], ["Si", 0.5, 0.5, 0.2552], ["Si", 0.75, 0.75, 0.2552], ["Si", 0.125, 0.375, 0.2127], ["Si", 0.375, 0.125, 0.2127], ["Si", 0.125, 0.875, 0.2127], ["Si", 0.375, 0.625, 0.2127], ["Si", 0.625, 0.375, 0.2127], ["Si", 0.875, 0.125, 0.2127], ["Si", 0.625, 0.875, 0.2127], ["Si", 0.875, 0.625, 0.2127], ["Si", 0.0, 0.25, 0.1701], ["Si", 0.25, 0.0, 0.1701], ["Si", 0.0, 0.75, 0.1701], ["Si", 0.25, 0.5, 0.1701], ["Si", 0.5, 0.25, 0.1701], ["Si", 0.75, 0.0, 0.1701], ["Si", 0.5, 0.75, 0.1701], ["Si", 0.75, 0.5, 0.1701], ["Si", 0.125, 0.125, 0.1276], ["Si", 0.375, 0.375, 0.1276], ["Si", 0.125, 0.625, 0.1276], ["Si", 0.375, 0.875, 0.1276], ["Si", 0.625, 0.125, 0.1276], ["Si", 0.875, 0.375, 0.1276], ["Si", 0.625, 0.625, 0.1276], ["Si", 0.875, 0.875, 0.1276], ["Si", 0.9943, 0.0059, 0.0861], ["Si", 0.2454, 0.2521, 0.0857], ["Si", 0.9968, 0.5028, 0.0841], ["Si", 0.2471, 0.7532, 0.0843], ["Si", 0.4963, 0.0031, 0.0836], ["Si", 0.7466, 0.2542, 0.0834], ["Si", 0.4986, 0.5024, 0.0848], ["Si", 0.7461, 0.755, 0.0853], ["Si", 0.1206, 0.3757, 0.0421], ["Si", 0.3647, 0.1273, 0.0419], ["Si", 0.1197, 0.8844, 0.0439], ["Si", 0.3739, 0.6292, 0.0421], ["Si", 0.6214, 0.38, 0.0397], ["Si", 0.8713, 0.128, 0.0412], ["Si", 0.6244, 0.8807, 0.0411], ["Si", 0.8698, 0.6303, 0.042], ["Si", 0.0157, 0.2323, 0.9993], ["Si", 0.2177, 0.0246, 0.9988], ["Si", 0.9697, 0.7859, 0.0042], ["Si", 0.2656, 0.4832, 0.0022], ["Si", 0.4652, 0.2762, 0.0018], ["Si", 0.7658, 0.988, 0.9974], ["Si", 0.5188, 0.7354, 0.0006], ["Si", 0.7253, 0.5318, 0.9985], ["O", 0.7487, 0.5356, 0.783], ["O", 0.2982, 0.2554, 0.4635], ["O", 0.5051, 0.8067, 0.5381], ["O", 0.496, 0.4506, 0.4715], ["O", 0.1293, 0.011, 0.6515], ["O", 0.7158, 0.023, 0.5107], ["Al", 0.8058, 0.5635, 0.649], ["O", 0.9841, 0.3841, 0.5581], ["O", 0.8907, 0.7727, 0.7721], ["O", 0.33, 0.6546, 0.8275], ["Ta", 0.9697, 0.1713, 0.8314], ["O", 0.9596, 0.5099, 0.6525], ["O", 0.9857, 0.868, 0.5394], ["O", 0.3114, 0.469, 0.5305], ["O", 0.0844, 0.1546, 0.7862], ["O", 0.5085, 0.2097, 0.96], ["O", 0.3068, 0.7762, 0.4702], ["O", 0.3676, 0.8462, 0.7775], ["O", 0.2303, 0.5629, 0.6739], ["Al", 0.4818, 0.077, 0.5975], ["O", 0.8945, 0.156, 0.5517], ["O", 0.5204, 0.0473, 0.7268], ["O", 0.113, 0.1317, 0.4342], ["O", 0.7561, 0.6103, 0.6003], ["Ta", 0.4445, 0.0019, 0.8509], ["O", 0.5325, 0.9825, 0.6402], ["O", 0.3469, 0.1062, 0.8104], ["Al", 0.6245, 0.1562, 0.9294], ["O", 0.493, 0.8019, 0.7045], ["Ta", 0.2372, 0.7309, 0.7762], ["O", 0.2502, 0.8246, 0.5523], ["Al", 0.4679, 0.8327, 0.6517], ["O", 0.6993, 0.4419, 0.6593], ["O", 0.5569, 0.9601, 0.8103], ["Ta", 0.2158, 0.1641, 0.658], ["O", 0.7015, 0.2909, 0.9114], ["O", 0.6747, 0.8056, 0.7593], ["O", 0.08, 0.6184, 0.7978], ["O", 0.1243, 0.8441, 0.8057], ["O", 0.2629, 0.9514, 0.9579], ["Ta", 0.4757, 0.4299, 0.5315], ["O", 0.352, 0.3192, 0.7486], ["O", 0.8695, 0.8827, 0.9851], ["O", 0.351, 0.1408, 0.6256], ["O", 0.2371, 0.1302, 0.7169], ["O", 0.4071, 0.036, 0.5516], ["Ta", 0.1258, 0.4374, 0.5329], ["O", 0.2512, 0.0215, 0.497], ["Ta", 0.5205, 0.8956, 0.7521], ["Ta", 0.3106, 0.1712, 0.5153], ["Al", 0.6289, 0.4043, 0.8785], ["O", 0.9422, 0.9797, 0.4664], ["O", 0.0805, 0.2593, 0.6306], ["Al", 0.9579, 0.2587, 0.5903], ["O", 0.2914, 0.7054, 0.9078], ["O", 0.2767, 0.9527, 0.875], ["Ta", 0.7349, 0.6918, 0.8037], ["O", 0.0797, 0.7538, 0.6215], ["Ta", 0.6331, 0.7016, 0.5714], ["O", 0.7152, 0.049, 0.9547], ["Ta", 0.3802, 0.8874, 0.5104], ["Ta", 0.1193, 0.451, 0.6479], ["Ta", 0.8278, 0.8257, 0.7155], ["Al", 0.6211, 0.3638, 0.6992], ["O", 0.7906, 0.4906, 0.9537], ["O", 0.367, 0.3826, 0.9866], ["O", 0.0713, 0.764, 0.8747], ["Al", 0.1303, 0.9107, 0.8582], ["O", 0.1045, 0.4108, 0.725], ["Ta", 0.0999, 0.7619, 0.5619], ["O", 0.7048, 0.3475, 0.5514], ["Ta", 0.6609, 0.3192, 0.6107], ["Ta", 0.3281, 0.4577, 0.7119], ["Ta", 0.4432, 0.6659, 0.8692], ["O", 0.6286, 0.6251, 0.4387], ["Ta", 0.7439, 0.19, 0.5285], ["O", 0.2633, 0.3371, 0.6706], ["O", 0.0071, 0.5184, 0.9042], ["O", 0.6183, 0.1228, 0.433], ["O", 0.4693, 0.2531, 0.5241], ["O", 0.7836, 0.4468, 0.863], ["O", 0.1361, 0.6312, 0.4392], ["O", 0.0382, 0.7327, 0.9609], ["O", 0.601, 0.3445, 0.8278], ["O", 0.0618, 0.4387, 0.4767], ["O", 0.9515, 0.2985, 0.9582], ["O", 0.6952, 0.3239, 0.7453], ["Al", 0.9924, 0.7422, 0.8204], ["O", 0.4609, 0.7969, 0.9596], ["O", 0.308, 0.8424, 0.6494], ["O", 0.7872, 0.7823, 0.467], ["O", 0.4694, 0.8435, 0.8816], ["O", 0.941, 0.374, 0.7961], ["O", 0.8275, 0.278, 0.6198], ["O", 0.1172, 0.13, 0.9835], ["O", 0.1862, 0.2586, 0.5423], ["O", 0.5778, 0.5733, 0.5378], ["O", 0.5826, 0.6911, 0.8314], ["O", 0.6226, 0.1545, 0.5853], ["O", 0.7721, 0.2509, 0.4739], ["O", 0.9807, 0.8627, 0.6951], ["Ta", 0.1464, 0.8433, 0.6669], ["O", 0.4769, 0.9612, 0.467], ["Ta", 0.1173, 0.6433, 0.921], ["O", 0.6204, 0.6319, 0.9849], ["O", 0.5394, 0.7318, 0.6188], ["O", 0.1674, 0.4829, 0.5955], ["O", 0.5329, 0.0968, 0.8862], ["O", 0.6078, 0.2245, 0.6678], ["Ta", 0.088, 0.4483, 0.7801], ["Al", 0.3489, 0.8566, 0.9262], ["Al", 0.6129, 0.0633, 0.6811], ["O", 0.7533, 0.8139, 0.5515], ["O", 0.4937, 0.4643, 0.7032], ["O", 0.792, 0.6865, 0.6861], ["O", 0.7367, 0.9645, 0.6963], ["O", 0.0876, 0.6162, 0.5338], ["O", 0.85, 0.7104, 0.8452], ["O", 0.0106, 0.0202, 0.8552], ["Ta", 0.2529, 0.1969, 0.7732], ["O", 0.9749, 0.2775, 0.8758], ["O", 0.1985, 0.3464, 0.807], ["O", 0.5113, 0.3977, 0.5928], ["O", 0.2001, 0.5396, 0.9597], ["Ta", 0.8791, 0.3938, 0.914], ["O", 0.2761, 0.5644, 0.7566], ["Ta", 0.8352, 0.8979, 0.5064], ["Ta", 0.7477, 0.3561, 0.7991], ["O", 0.1892, 0.7779, 0.7225], ["O", 0.5142, 0.5177, 0.888], ["O", 0.8074, 0.1858, 0.8136]]}, "definitions": "The barrier for holes is the channel's valence edge less the insulator's, and that for electrons is the insulator's conduction edge less the channel's. By our own rule, the glass's valence edge passes over one filled level for every 20 anions, which in oxides usually puts it 0.2 to 0.7 eV under the highest, and with nitrogen can put it further. Its conduction edge passes over up to as many empty levels that are spread over fewer than ten atoms.", "run_times": ["r²SCAN and HSE06 on the channel's crystal in our DFT code (8 atoms): 26 s on 16 vCPUs (Intel Xeon).", "melt, quench and vibrations of the glass with PET-MAD, 6 runs (96 atoms): 1,826 to 2,094 s each on 4 vCPUs (AMD EPYC).", "r²SCAN relaxation of the glass in our DFT code, 6 runs (96 atoms): 164 to 780 s each on 16 vCPUs (AMD EPYC).", "levels of the glass in our DFT code, once with HSE06 and twice with dielectric-dependent PBE0, 6 runs (96 atoms): 174 to 640 s each on 16 vCPUs (AMD EPYC, Intel Xeon).", "melt and quench of the insulator on the channel with PET-MAD, 10 runs (219 atoms): 446 to 1,293 s each on 16 vCPUs (AMD EPYC, Intel Xeon).", "r²SCAN relaxation of the stack in our DFT code, 10 runs (219 atoms): 100 to 221 s each on 16 vCPUs (AMD EPYC, Intel Xeon)."]}